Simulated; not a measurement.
{"formula": "BiMn2O5", "space_group": "Pbam", "property": "the elastic constants, and the bulk, shear and Young's moduli", "method": {"name": "small strains, starting from the crystal as relaxed in optB88-vdW", "program": "VASP 6.6.1", "run_in": "optB88-vdW", "as_run": ["VASP strained the relaxed crystal, in optB88-vdW."], "in_general": "The cell is strained slightly along each independent direction, its atoms are relaxed, and the elastic constants are read from the stresses, in the ground state's own method and magnetic order. The moduli are Hill's means for a dense polycrystal at 0 K. They say how a perfect crystal gives at first, and nothing of when it yields or breaks. Our DFT code, VASP or ABINIT gives the forces and stresses, and our own scripts fit the constants to them. Outside our DFT code they also relax the atoms, and they correct VASP's stress for its cutoff."}, "notes": ["VASP strained the relaxed crystal, in optB88-vdW."], "values": {"bulk_modulus_in_GPa": null, "shear_modulus_in_GPa": null, "Young's_modulus_in_GPa": null}, "structure": {"cell": {"a": 7.518, "b": 8.614, "c": 5.751}, "sites": [["Bi", "4g", 0.152, 0.3311, 0], ["Mn", "4e", 0, 0, 0.2604], ["Mn", "4h", 0.098, 0.6474, 0.5], ["O", "4f", 0, 0.5, 0.2851], ["O", "4g", 0.1555, 0.0535, 0], ["O", "4h", 0.149, 0.0708, 0.5], ["O", "8i", 0.1082, 0.7974, 0.255]], "relaxed_in": "optB88-vdW", "starting_structure": "a measured one from the Crystallography Open Database"}, "notes_on_the_results": {"notes": ["Stiffness: no result. A strained cell's calculation didn't finish."]}, "run_times": {"this_calculation": ["The learned potential PET-OMat, finite-difference Hessian to precondition DFT's relaxation (64 atoms): 30 s on 4 vCPUs (AMD EPYC).", "VASP, optB88-vdW relaxation in a fixed cell for the elastic constants, unfinished (64 atoms, 105 k-points, spin-polarised): 5.0 h on 32 vCPUs (Intel Xeon).", "Together these used 160 vCPU-hours."]}}